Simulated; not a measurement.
{"formula": "CdGaAsS", "space_group": "R3m", "property": "point defect", "of": {"defect": "As on S's site"}, "method": {"name": "r²SCAN supercell at one k-point, searched from several starting structures in PBEsol, corrected for its size, and set against HSE06's band edges", "program": "VASP 6.6.1, with our DFT code for the band edges and the permittivity, and pydefect 0.10.1 for the correction", "known_error": "This sort of defect wasn't checked systematically, but donors' levels deeper than 0.1 eV were 0.4 eV from measured ones on average, and anion vacancies' 0.6 eV, and localised holes were up to 0.8 eV too deep; formation energies were 0.5 eV off for Schottky and Frenkel pairs, nearly all in halides, and a like calculation of neutral oxygen vacancies was 0.8 eV off."}, "notes": ["Charges from +3 to −1 were calculated, in a supercell of 48 atoms whose images lie 10.8 Å apart. There, at one mean-value k-point, away from Γ, VASP relaxed 15 defect structures with PBEsol, and then, with r²SCAN, the best at each charge that the defect held. A relaxation stops, often at its first step in the second functional, once it is predicted to gain under 4 meV more in the first or 8 meV in the second, and that gain is counted. One that runs out of steps may have up to 50 meV left. The size correction (after Kumagai and Oba) uses a static permittivity of 11.3 to 11.7 by axis.", "Only the nearest neighbours are listed, so longer bonds may be left out."], "caution": "Some of these results are doubtful; see the notes after them.", "structure": {"cell": {"a": 4.05, "c": 20.212}, "sites": [["Cd", "3a", 0, 0, 0], ["Ga", "3a", 0, 0, 0.4996], ["As", "3a", 0, 0, 0.8709], ["S", "3a", 0, 0, 0.3844]], "relaxed_in": "r²SCAN", "starting_structure": "a calculated one, made by putting other elements into a structure from the Materials Project or the Crystallography Open Database and relaxing it with the learned potential PET-OMat"}, "values": {"host_band_gap_eV": 1.39, "stable_charges": [0, -1], "further_charges_may_be_stable": true, "transition_levels": [{"charges": "0/-1", "above_valence_band_eV": 0.38, "below_conduction_band_eV": 1.01}], "formation_energy_with_fermi_level_at_valence_band_top_eV": {"0": 0.96, "-1": 1.34}, "formation_energy_with_fermi_level_in_mid_gap_eV": 0.64, "growth_for_these_energies": {"favours_the_defect": "most", "chemical_potentials_from_elements_at_0_K_eV": {"As": -0.11, "S": -1.39}, "in_equilibrium_with": ["the phases into which the crystal would decompose, in its place", "solid CdS from the Materials Project", "solid Cd₃As₂ from the Materials Project", "solid CdAs₂ from the Materials Project"]}, "opposite_growth": {"chemical_potentials_from_elements_at_0_K_eV": {"As": -0.54, "S": -1.19}, "in_equilibrium_with": ["the phases into which the crystal would decompose, in its place", "solid GaAs from the Materials Project", "solid GaS from the Materials Project"], "adds_to_formation_energy_eV": 0.63}, "unpaired_electrons": {"0": 1, "-1": 0}}, "ground_state": {"method": "r²SCAN", "program": "our DFT code", "energy_above_hull_meV_per_atom": 12, "magnetic_order": "none"}, "notes_on_the_results": {"notes": ["Aligned by the mean electrostatic potential, HSE06's valence-band top lies 0.21 eV below r²SCAN's, and its conduction-band bottom 0.20 eV above r²SCAN's, whose gap is 0.98 eV with the supercell's settings. Unless it is said below, a deep level stays put while those edges move, so its depth changes by that edge's shift.", "At the level (0/−1) the hole is localised on a single As (one with 3 Cd and 1 Ga neighbours), though it is at the point of spreading. Its energy is taken from the orbital that it empties, in the distorted cell with that orbital filled, since r²SCAN would spread it out, and moves with the valence-band top from r²SCAN to HSE06. In our tests holes that spread this far over their neighbours came out 0.2 to 0.3 eV too deep in a cell of the usual size. It isn't known whether the defect can turn positive, since no starting structure put a second hole into the first one's distortion.", "At a charge of −1, it has 1 Ga at 2.35 Å and 3 Cd at 2.54 Å, where S had 1 Ga at 2.33 Å and 3 Cd at 2.56 Å. At a charge of 0 the defect has the localised hole. 38% of its orbital is on one As, with 10% on one Cd and 6% on another As nearby. The first As's bond to Ga, of 2.35 Å, lengthens by 0.03 Å, and its 3 bonds to Cd, of 2.54 Å, lengthen by between 0.04 and 0.21 Å.", "These energies put the crystal 12 meV per atom above its competing phases of other formulas, which is within the functional's error, so it is taken as level with them, which narrows the chemical potentials' range or fixes them.", "The following capture's numbers are only for information, and aren't settled, since the carrier is loosely trapped, and in GaN such a one's emission came out 0.8 eV too low. At a charge of 0 the defect can capture an electron from the conduction-band bottom, which frees 1.01 eV. The atoms then move, by 3.5 amu^½ Å in mass-weighted distance, and give 0.42 eV to phonons, so the emission peaks at 0.59 eV. Of that relaxation, 0.08 eV is the correction for the cell's size, mostly for the ions' polarisation beyond it. The motion and its forces are only those within the cell. By the forces that set off that motion, the phonons' mean energy is 22 meV, and so the Huang–Rhys factor is 19. That makes the band 0.23 eV wide at half its height in the cold, and 0.36 eV at 300 K. The two states' parabolas cross 0.21 eV up, which is the classical barrier to capture without light. Any error in HSE06's gap passes into these energies.", "With the Fermi level less than 0.05 eV below the conduction-band bottom its energy is below zero, so it would form until it had pushed the Fermi level back.", "The remaining notes are on the crystal's structure and ground state.", "At its size, the gap in r²SCAN is typically 20 to 40% too narrow, by our tests, and can be under half the real one."]}, "run_times": {"this_property": ["Our DFT code, r²SCAN single point (4 atoms, 108 k-points): 4 s on 4 vCPUs (AMD EPYC 9R45).", "Our DFT code, HSE06 single point with band energies (4 atoms, 196 k-points, bands at 2 k-points): 58 s on 16 vCPUs (Intel Xeon).", "Our DFT code, r²SCAN single point with band energies (4 atoms, 196 k-points, bands at 4 k-points): 4 s on 4 vCPUs (AMD EPYC).", "Our DFT code, r²SCAN DFPT Γ-point phonons, permittivity and Born charges with their ground state (4 atoms, 256 k-points, further k-points of its own for the field's response): 25 s on 16 vCPUs (AMD EPYC).", "pydefect, finite-size charge corrections, 18 runs: 1 to 3 s each on 4 vCPUs, summing to 34 s.", "Its runs, timed or not, include those on the perfect crystal, and any on an element, but not those behind its hull of competing phases."]}}